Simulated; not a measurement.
{"formula": "KNp3O9", "space_group": "Pm", "property": "refractive index and optical absorption", "method": {"name": "r²SCAN by independent particles, moved to HSE06's gap, without excitons, local fields, phonons or spin–orbit coupling", "program": "dft", "known_error": "In our test on PbTe, whose gap spin–orbit coupling nearly closes, this method falsely made it a solar cell of 28% efficiency."}, "notes": ["Spin–orbit coupling, which is left out, splits a partly filled f shell, and may change the gap and this spectrum markedly.", "The onsets share the error of HSE06's gap. We have no test on such magnets, and in our tests on four magnetic dioxides of actinides HSE06 missed the measured gap by 0.3 eV on average.", "The remaining notes are on the crystal's structure and ground state.", "A partly filled 5f shell has several states in r²SCAN, and a calculation can end in one that is up to 0.1 eV per atom above the lowest, with another gap and another ranking of the magnetic orders. An order of the 5f electrons can distort a crystal far more here than it really does: in our tests it strained a cubic one by 3.5%.", "The ground state's moments on neptunium are the spins alone, without the orbital moments that spin–orbit coupling brings. The real moments on neptunium, and their order, may be quite different, or they may vanish.", "r²SCAN puts the filled 5f levels of neptunium too high and the empty ones too low, so the real gap may be much wider than r²SCAN's, as it was by 1.5 to 2 eV in our tests of three dioxides.", "With spin–orbit coupling a gap in r²SCAN is usually too narrow, so it needn't be nearer the real one than the gap without.", "r²SCAN can choose the wrong magnetic order, or give one to a crystal that really has none."], "caution": "Some of these results are doubtful; see the notes after them.", "values": {"refractive_index_at_long_wavelengths": 2.08, "electronic_permittivity": 4.34, "refractive_index_at_589_nm": 2.18, "refractive_index_at_589_nm_by_polarisation": {"nearly perpendicular to the ab plane": 2.11, "at 3° from a": 2.17, "along b": 2.26}, "birefringence_at_long_wavelengths": 0.123, "birefringence_at_589_nm": 0.146, "abbe_number": null, "onset_of_direct_absorption_at_1_per_μm_eV": 2.71, "onset_above_band_gap_eV": 0.78, "onset_of_direct_absorption_at_10_per_μm_eV": 4.21, "direct_absorption_at_589_nm_per_μm": 0, "efficiency_of_an_ideal_solar_cell_0.5_μm_thick_by_direct_absorption_percent": 5.8}, "structure": {"cell": {"a": 7.928, "b": 4.151, "c": 8.011, "beta": 118.63}, "sites": [["K", "1a", 0, 0, 0], ["Np", "1b", 0.1053, 0.5, 0.6264], ["Np", "1b", 0.6017, 0.5, 0.6217], ["Np", "1b", 0.6078, 0.5, 0.1248], ["O", "1a", 0.1026, 0, 0.6322], ["O", "1a", 0.6114, 0, 0.1245], ["O", "1a", 0.6152, 0, 0.6443], ["O", "1b", 0.3022, 0.5, 0.8935], ["O", "1b", 0.3185, 0.5, 0.5352], ["O", "1b", 0.5133, 0.5, 0.3016], ["O", "1b", 0.7098, 0.5, 0.9508], ["O", "1b", 0.8941, 0.5, 0.7249], ["O", "1b", 0.9076, 0.5, 0.3604]], "relaxed_in": "r²SCAN", "starting_structure": "a calculated one from the Alexandria database"}, "ground_state": {"method": "r²SCAN", "program": "dft", "energy_above_hull_meV_per_atom": 56, "magnetic_order": "ferrimagnetic"}, "notes_on_the_results": {"notes": ["Spin–orbit coupling takes much of r²SCAN's gap, so this spectrum, which lacks it, may be far from the real one.", "Every transition is moved up by 1.81 eV, which makes the least direct gap 2.60 eV, as in HSE06. The band gap in HSE06 is 1.93 eV, and without phonons nothing is absorbed between the two.", "The transition across r²SCAN's least direct gap, at Γ, is forbidden or nearly so: its Kane energy 2|p|²/m is under 0.01 eV. No transition at that point up to 3.0 eV higher has a mean Kane energy of 1 eV.", "The polarisations' onsets lie close together: their spread, from where one reaches 1 per μm to where all do, is 0.05 eV.", "Up to 10 eV, the mean ε₂, smoothed by 0.1 eV, has peaks of 0.78 at 3.4 eV, 3.6 at 4.6 eV, 4.0 at 5.7 eV and 5.1 at 7.4 eV.", "The mean index rises by 0.1107 from 656 to 486 nm, for an Abbe number of 10.7, which doesn't count, since the crystal absorbs at or near those wavelengths.", "Sunlight (AM1.5G) offers 16.1 mA/cm² above the band gap of 1.93 eV, of which a film 500 nm thick on a mirror, with no reflection at its front, absorbs 3.9 by direct transitions. With only the radiative loss of a perfect absorber with that gap, a film's efficiency would be 5.8%. With so indirect a gap a real film also absorbs with a phonon's help, as silicon does, and could be far more efficient. That is as uncertain as the absorption near the edge.", "The shift exceeds the gap that it corrects, so the strength of the absorption near the edge is uncertain. Where that absorption is strong, the index is uncertain too, even at long wavelengths. In a magnet one shift for all transitions is crude, and those within an ion's own shell, which colour many such crystals, are missing. With Np, spin–orbit coupling could lower the edge by anything from almost nothing to about 1.2 eV, and no value from this spectrum is corrected for that. If p, d or f levels of Np form a band edge, spin–orbit coupling mixes them, which can brighten a weak or forbidden transition, though not one that parity forbids. r²SCAN misplaces the f levels of Np, so the transitions from or to them are unreliable.", "The remaining notes are on the crystal's structure and ground state.", "The crystal's relaxation began in space group P6/mmm with 13 atoms in the primitive cell, and didn't keep that symmetry.", "Against the structure on which the magnetic orders were first compared, the lowest one's relaxation strains the crystal by up to 2.3% and shifts atoms by up to 0.88 Å."]}, "run_times": {"this_property": ["HSE06 single point with band energies, 2 runs (13 atoms, 45 k-points, bands at 7 k-points, spin-polarised): 7.4 to 9.6 min each on 16 vCPUs.", "PBEsol+U single point, 2 runs (13 atoms, 12 k-points, spin-polarised): 13 to 23 s each on 4 vCPUs (AMD EPYC).", "PBEsol+U search for the lowest filling of the orbitals (13 atoms, 12 k-points, spin-polarised, light settings): 61 s on 4 vCPUs (AMD EPYC).", "r²SCAN single point with independent-particle optics, 2 runs (13 atoms, 168 k-points, spin-polarised): 81 s (1 k-point for the optics, 55 empty bands) and 7.5 min (83 empty bands, k·p interpolation between the k-points) on 16 vCPUs (AMD EPYC).", "Together these used 7.0 vCPU-hours."]}}